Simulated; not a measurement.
{"formula": "Y5PSe4", "space_group": "I4/mmm", "property": "orbital make-up of the electronic states", "method": {"name": "r²SCAN, with Löwdin's projections of the states", "program": "our DFT code", "known_error": "In our tests on 61 crystals, our DFT code and VASP agreed within 0.05 eV on a centre and 1 point on a share nine times in ten, but another choice of orbitals often changes a share by 10 to 60% of itself, and typically moves a centre by 0.1 eV, or by 0.3 for an early metal's d and 0.7 for a metal's p."}, "notes": ["Our DFT code projects the states on free atoms' orbitals, made orthogonal by Löwdin's method, and our own script averages over energy, so counts and shares are approximate.", "A shell's centre is the mean energy of the middle 80% of its filled states, over all its element's atoms, and its marks are the means around their 10% and 90% points. Its count includes its share of the bonds, so a formally empty shell has one too.", "Energies are from the Fermi level, and states are counted down to −17 eV. A shell may have gaps between its marks, so its centre is a mean and needn't be a level. Weight in a distant band can pull a mark far out, and the centre too.", "Densities of states are of both spins, and are converged to about 5%, except beside narrow peaks and in dips. Those at the Fermi level are averaged over about 0.1 eV, so beside a steep edge they take in its tail.", "The rest of the states lies in shells that aren't named, such as most elements' outer s, or in no orbital, as between the atoms. Most metals' empty p shells aren't projected on, so their neighbours' counts and shares take in part of that weight.", "The d shell of Y is wide enough to take in part of the neighbours' states, so its weight in the filled states and at the Fermi level can be too high.", "These states are calculated without spin–orbit coupling, which would split Se 4p."], "structure": {"cell": {"a": 4.042, "c": 29.036}, "sites": [["Y", "2a", 0, 0, 0], ["Y", "4e", 0, 0, 0.205], ["Y", "4e", 0, 0, 0.4068], ["P", "2b", 0, 0, 0.5], ["Se", "4e", 0, 0, 0.102], ["Se", "4e", 0, 0, 0.3043]], "relaxed_in": "r²SCAN", "starting_structure": "a calculated one from the Alexandria database"}, "values": {"filled_shells": {"Y 4d": {"electrons_per_atom": 2.1, "centre_eV": null, "lower_mark_eV": null, "upper_mark_eV": -0.4}, "P 3p": {"electrons_per_atom": 4.0, "centre_eV": -3.49, "lower_mark_eV": -4.7, "upper_mark_eV": -2.7}, "Se 4p": {"electrons_per_atom": 4.6, "centre_eV": -5.13, "lower_mark_eV": -6.3, "upper_mark_eV": -4.1}}, "states_at_the_fermi_level_per_eV_per_atom": 0.41, "mean_states_per_eV_per_atom_in_ranges_from_the_fermi_level": {"−1.5 to 0 eV": 0.25, "−0.3 to 0 eV": 0.36, "0 to 0.3 eV": 0.46, "0 to 1.5 eV": 0.6}, "shares_at_the_fermi_level_percent": {"Y 4d": 83, "Se 4p": 7, "P 3p": 2, "the rest": 7}, "states_at_the_fermi_level_per_eV_per_atom_of_its_element": {"Y 4d": 0.68, "P 3p": 0.062, "Se 4p": 0.077}}, "ground_state": {"method": "r²SCAN", "program": "our DFT code", "energy_above_hull_meV_per_atom": 26, "magnetic_order": "none"}, "notes_on_the_results": {"notes": ["Part of Y 4d lies far down, among the s bands, which pull its lower mark down to −10.5 eV, and can pull its centre too, which comes out at −3.77 eV, so neither is given as a value.", "Within 1.5 eV of the Fermi level the density of states, per eV and atom and averaged over about 0.1 eV, is highest (0.90) at the upper end of that range. Within 1.5 eV of the Fermi level it is lowest (0.095) at the lower end of that range."]}, "run_times": {"this_property": ["Our DFT code, r²SCAN single point with density of states (10 atoms, 9×9×9 k-mesh, 16×16×16 k-mesh for the density of states): 39 s on 16 vCPUs (AMD EPYC)."]}}